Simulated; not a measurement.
{"formula": "C18H18O2", "space_group": "P-1", "property": "orbital make-up of the electronic states", "method": {"name": "r²SCAN+rVV10, with Löwdin's projections of the states", "program": "our DFT code", "known_error": "In our tests on 61 crystals, our DFT code and VASP agreed within 0.05 eV on a centre and 1 point on a share nine times in ten, but another choice of orbitals often changes a share by 10 to 60% of itself, and typically moves a centre by 0.1 eV, or by 0.3 for an early metal's d and 0.7 for a metal's p."}, "notes": ["Our DFT code projects the states on free atoms' orbitals, made orthogonal by Löwdin's method, and our own script averages over energy, so counts and shares are approximate.", "A shell's centre is the mean energy of the middle 80% of its filled states, over all its element's atoms, and its marks are the means around their 10% and 90% points. Its count includes its share of the bonds, so a formally empty shell has one too.", "What a shell has below the lowest energy that is counted, as in the 2s bands of N, O and F, is left out, so its count can be short.", "Energies are from the valence-band top, and states are counted down to −12 eV. A shell may have gaps between its marks, so its centre is a mean and needn't be a level. Weight in a distant band can pull a mark far out, and the centre too.", "The shares of the highest filled and the lowest empty state are means over any states that are degenerate with them. Those within 0.3 eV can differ, since a flatter band nearby can outweigh that state.", "The rest of the states lies in shells that aren't named, such as most elements' outer s, or in no orbital, as between the atoms.", "The remaining notes are on the crystal's structure and ground state.", "In a crystal of molecules, the gap in r²SCAN+rVV10 was typically 35 to 45% narrower than by G₀W₀ in our tests."], "values": {"filled_shells": {"C 2p": {"electrons_per_atom": 2.9, "centre_eV": -4.41, "lower_mark_eV": -9.0, "upper_mark_eV": -0.9}, "H 1s": {"electrons_per_atom": 0.7, "centre_eV": -5.06, "lower_mark_eV": -9.4, "upper_mark_eV": -2.2}, "O 2p": {"electrons_per_atom": 4.6, "centre_eV": -2.93, "lower_mark_eV": -6.3, "upper_mark_eV": -0.1}}, "shares_within_0.3_eV_of_the_valence_band_top_percent": {"O 2p": 68, "C 2p": 26, "H 1s": 2, "the rest": 4}, "shares_within_0.3_eV_of_the_conduction_band_bottom_percent": {"C 2p": 75, "O 2p": 18, "H 1s": 3, "the rest": 4}, "shares_of_the_highest_filled_state_percent": {"O 2p": 67, "C 2p": 28, "H 1s": 1, "the rest": 4}, "shares_of_the_lowest_empty_state_percent": {"C 2p": 74, "O 2p": 19, "H 1s": 3, "the rest": 3}}, "structure": {"cell": {"a": 5.681, "b": 7.368, "c": 8.149, "alpha": 94.88, "beta": 104.74, "gamma": 94.34}, "sites": [["C", "2i", 0.0112, 0.2168, 0.2317], ["C", "2i", 0.0376, 0.7562, 0.4814], ["C", "2i", 0.053, 0.2988, 0.7061], ["C", "2i", 0.1033, 0.2766, 0.4042], ["C", "2i", 0.2212, 0.8768, 0.8283], ["C", "2i", 0.2722, 0.8476, 0.5438], ["C", "2i", 0.3065, 0.3968, 0.7752], ["C", "2i", 0.3641, 0.9083, 0.7159], ["C", "2i", 0.3765, 0.4437, 0.9675], ["H", "2i", 0.1171, 0.2446, 0.142], ["H", "2i", 0.2346, 0.5166, 1.0053], ["H", "2i", 0.2849, 0.3492, 0.449], ["H", "2i", 0.2894, 0.9222, 0.9634], ["H", "2i", 0.3154, 0.5211, 0.7108], ["H", "2i", 0.3793, 0.8704, 0.4536], ["H", "2i", 0.3828, 0.3162, 0.0277], ["H", "2i", 0.4388, 0.3126, 0.7368], ["H", "2i", 0.4533, 0.0203, 0.2385], ["O", "2i", 0.0767, 0.7363, 0.1995]], "relaxed_in": "r²SCAN+rVV10", "starting_structure": "a measured one from the Crystallography Open Database"}, "ground_state": {"method": "r²SCAN+rVV10", "program": "our DFT code", "energy_above_hull_meV_per_atom": 152, "magnetic_order": "none"}, "notes_on_the_results": {"notes": ["The remaining notes are on the crystal's structure and ground state.", "Its volume ends 6% smaller than in the measured structure from which it began. The calculation leaves out thermal and zero-point expansion."]}, "run_times": {"this_property": ["Our DFT code, r²SCAN+rVV10 single point with density of states (38 atoms, 80 k-points, 560-point k-mesh for the density of states): 76 s on 16 vCPUs (Intel Xeon)."]}}